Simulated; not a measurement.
{"material": "YIr on AlN(10-10)", "family": "contacts to nitride semiconductors", "design": {"semiconductor": "AlN", "face": "(10-10)", "contact": "YIr"}, "name": "YIr on AlN(10-10)", "semiconductor": "AlN", "semiconductor_face": "(10-10)", "contact": "YIr", "contact_structure": "relaxed from COD 1523282", "contact_space_group": "Pm-3m", "spin": "none, so any magnetic order is left out", "terminating_element": null, "segregated_element": null, "method": "Periodic cells of alternating semiconductor and contact, each with two interfaces and its own orientation of the contact, which takes the strain. The learned potential PET-MAD chose each cell's endings and arrangement. Our DFT code then relaxed all but the semiconductor's middle in r²SCAN (PAW, 480 eV). A barrier joins r²SCAN's Fermi level to the bulk's HSE06 band edges through the electrostatic potential in that middle, with spin–orbit coupling in the valence edge. It and the interface energy are means of the cell's two interfaces. The interface energy is against the bulk semiconductor and the strained contact, whose strain energy is the learned potential's, at the chemical potentials given, which are in the middle of any range that is left free, and against the pure element for any added atoms. That with no reservoir has each cell at the potentials that favour it least, of those that the two crystals allow. A relaxation has settled once its forces are under 0.12 eV/Å and the next step promises under 0.03 eV, or once they are under 0.35 eV/Å and two steps have gained under 0.03 eV.", "check_against_measurements": {"summary": "This method failed its comparison with measurements on such contacts. Against published electron barriers of 13 contacts on GaN and AlN, it was 1.16 eV off (root mean square), though studies of n-type and p-type layers differ by more than that among themselves. Within one study, the difference between two contacts was 1.00 eV off, which is worse than the 0.42 eV of predicting none. AlGaN₂, BN, most compounds and interface energies are unchecked. That comparison came before the search was made to favour stoichiometric faces, and a rerun of most of its cases was still worse than predicting none. The calculated gaps of GaN and AlN are 3.15 and 5.61 eV, against a measured 3.43 (Liu et al., MRS Proceedings) and 6.02 (Physical Review B 82, 075208, 2010). So these values are this method's, and aren't known to be a real contact's.", "properties": {}}, "notes": ["with one cell, the barrier is that of the arrangement found, and another search could give a different one", "every interface is clean and at 0 K; the search lets the outer 3 to 4 Å of each crystal mix, which for a reactive metal can take up most or all of the contact, as that may be only 11 Å thick", "the search is short and can miss the lowest arrangement, and the barriers have no image lowering or band bending", "the k-mesh is shifted to leave out the zone's centre, so states at a band's very edge aren't sampled; a negative barrier means that the Fermi level lies in the band, and its size is rough", "VASP supplied the band edges' small steps from the k-mesh to the true extrema, and the spin–orbit shift", "in choosing the cells, any more or less N than a stoichiometric face has was priced at whichever end of the semiconductor's range of chemical potentials favours it least"], "electron_barrier_eV": 2.44, "hole_barrier_eV": 3.17, "hse06_band_gap_eV": 5.61, "interface_energy_J_per_m2": 1.49, "interface_energy_with_no_reservoir_J_per_m2": 1.95, "values_are": "means over the cells", "cells_without_a_result": 0, "barrier_standard_error_eV": 0.27, "barrier_standard_error_is": "from the 0.27 eV by which such a contact's cells usually scatter", "chemical_potentials_against_the_elements_eV": {"Al": -1.63, "N": -1.63, "Y": -0.88, "Ir": -0.88}, "cells": [{"contact_face": "(100)", "contact_strains_percent": [3.0, -3.6], "area_angstrom2": 46.3, "formula": "Al54Ir15N54Y18", "electron_barrier_eV": 2.44, "hole_barrier_eV": 3.17, "interface_energy_J_per_m2": 1.49, "k_mesh": [6, 4, 1], "largest_force_eV_per_angstrom": 0.096, "relaxation_settled": true, "thickest_mixed_layer_angstrom": 0.0, "contact_atoms": 33, "contact_atoms_over_3.6_angstrom_from_the_semiconductors": 21, "structure_from_the_learned_potential": {"lattice_angstrom": [[0.0, 4.974, 0.0], [-9.318, 0.0, 0.0], [0.71, 2.478, 39.716]], "species": ["Ir", "Ir", "Ir", "Ir", "Y", "Y", "Y", "Al", "Al", "Al", "N", "N", "N", "N", "N", "N", "Al", "Al", "Al", "Al", "Al", "Al", "N", "N", "N", "N", "N", "N", "Al", "Al", "Al", "Al", "N", "Al", "N", "Al", "N", "Al", "N", "Al", "N", "Al", "N", "Al", "N", "Al", "N", "Al", "N", "Al", "N", "Al", "N", "Al", "N", "Al", "N", "Al", "N", "Al", "N", "Al", "N", "Al", "N", "Al", "N", "Al", "N", "Al", "N", "Al", "N", "Al", "N", "Al", "N", "Al", "N", "Al", "N", "Al", "N", "Al", "N", "Al", "N", "Al", "N", "Al", "N", "Al", "Al", "Al", "N", "N", "N", "N", "N", "N", "Al", "Al", "Al", "Al", "Al", "Al", "N", "N", "N", "N", "N", "N", "Al", "Al", "Al", "Y", "Y", "Y", "Ir", "Ir", "Ir", "Y", "Y", "Y", "Y", "Ir", "Ir", "Ir", "Ir", "Y", "Y", "Y", "Y", "Ir", "Ir", "Ir", "Ir", "Y", "Y", "Y", "Y"], "cartesian_positions_angstrom": [[-1.521, 4.373, -14.786], [-6.191, 0.306, -13.996], [-3.664, 0.299, -13.837], [-8.715, 0.322, -13.83], [-7.792, 2.814, -13.118], [-4.638, 2.796, -13.113], [-1.555, 2.189, -13.061], [-6.215, 5.013, -11.33], [-3.153, 4.946, -11.329], [-9.272, 4.949, -11.327], [-6.214, 3.061, -11.28], [-9.314, 3.022, -11.25], [-3.113, 3.019, -11.248], [-1.554, 0.588, -10.448], [-4.674, 0.577, -10.345], [-7.752, 0.577, -10.343], [-1.554, 2.499, -10.244], [-7.763, 2.468, -10.248], [-4.663, 2.468, -10.245], [-1.554, 4.988, -8.554], [-4.667, 4.974, -8.519], [-7.758, 4.974, -8.519], [-1.554, 3.092, -8.51], [-7.762, 3.079, -8.507], [-4.663, 3.08, -8.506], [-3.102, 0.598, -7.657], [-0.006, 0.598, -7.656], [-6.213, 0.595, -7.631], [-9.317, 2.495, -7.601], [-3.108, 2.494, -7.601], [-6.213, 2.489, -7.593], [-6.212, 0.011, -5.816], [-6.212, 3.088, -5.831], [-3.104, 0.015, -5.826], [-3.106, 3.089, -5.837], [-0.002, 0.015, -5.826], [-0.0, 3.089, -5.837], [-7.765, 2.501, -4.931], [-7.765, 0.602, -4.931], [-4.659, 2.501, -4.931], [-4.659, 0.602, -4.931], [-1.553, 2.501, -4.931], [-1.553, 0.602, -4.931], [-4.659, 0.014, -3.138], [-4.659, 3.089, -3.138], [-1.553, 0.014, -3.138], [-1.553, 3.089, -3.138], [-7.765, 0.014, -3.138], [-7.765, 3.089, -3.138], [-6.212, 2.501, -2.242], [-6.212, 0.602, -2.242], [-3.106, 2.501, -2.242], [-3.106, 0.602, -2.242], [0.0, 2.501, -2.242], [0.0, 0.602, -2.242], [-3.106, 0.014, -0.448], [-3.106, 3.089, -0.448], [0.0, 0.014, -0.448], [0.0, 3.089, -0.448], [-6.212, 0.014, -0.448], [-6.212, 3.089, -0.448], [-4.659, 2.501, 0.448], [-4.659, 0.602, 0.448], [-1.553, 2.501, 0.448], [-1.553, 0.602, 0.448], [-7.765, 2.501, 0.448], [-7.765, 0.602, 0.448], [-1.553, 0.014, 2.242], [-1.553, 3.089, 2.242], [-7.765, 0.014, 2.242], [-7.765, 3.089, 2.242], [-4.659, 0.014, 2.242], [-4.659, 3.089, 2.242], [-3.106, 2.501, 3.138], [-3.106, 0.602, 3.138], [0.0, 2.501, 3.138], [0.0, 0.602, 3.138], [-6.212, 2.501, 3.138], [-6.212, 0.602, 3.138], [0.0, 0.014, 4.931], [0.0, 3.089, 4.931], [-6.212, 0.014, 4.931], [-6.212, 3.089, 4.931], [-3.106, 0.014, 4.931], [-3.106, 3.089, 4.931], [-1.554, 2.502, 5.825], [-1.555, 0.603, 5.836], [-7.765, 2.5, 5.82], [-7.765, 0.603, 5.83], [-4.657, 2.502, 5.825], [-4.658, 0.603, 5.836], [-7.764, 4.978, 7.592], [-4.654, 4.982, 7.602], [-1.556, 4.982, 7.602], [-7.764, 3.082, 7.639], [-1.556, 3.085, 7.65], [-4.654, 3.085, 7.65], [-6.212, 0.595, 8.499], [0.0, 0.595, 8.5], [-3.105, 0.604, 8.523], [-6.213, 2.489, 8.523], [-9.315, 2.489, 8.524], [-3.105, 2.502, 8.542], [-6.21, 4.957, 10.234], [-9.315, 4.957, 10.235], [-3.103, 4.991, 10.276], [-6.211, 3.066, 10.355], [0.002, 3.066, 10.356], [-3.104, 3.083, 10.409], [-7.764, 0.568, 11.232], [-4.669, 0.548, 11.26], [-1.54, 0.548, 11.262], [-7.763, 2.521, 11.318], [-4.664, 2.482, 11.327], [-1.544, 2.481, 11.329], [-6.205, 0.347, 13.08], [-0.005, 0.34, 13.084], [-3.108, 4.731, 13.208], [-7.764, 2.996, 13.89], [-4.919, 2.664, 13.907], [-1.313, 2.658, 13.916], [-5.479, 4.142, 16.281], [-3.129, 1.776, 16.16], [-0.794, 4.148, 16.286], [-7.801, 1.674, 16.271], [-5.463, 1.694, 17.908], [-3.131, 4.22, 17.895], [-0.807, 1.702, 17.902], [-7.799, 4.167, 17.949], [-5.459, 4.184, 19.691], [-3.125, 1.712, 19.65], [-0.808, 4.194, 19.729], [-7.802, 1.697, 19.683], [-5.462, 1.688, 21.423], [-3.137, 4.193, 21.476], [-0.808, 1.714, 21.469], [-7.791, 4.185, 21.489], [-5.463, 4.138, 23.138], [-3.147, 1.714, 23.071], [-0.808, 4.215, 23.228], [-7.784, 1.714, 23.082]]}, "structure_relaxed_in_r2scan": {"lattice_angstrom": [[0.0, 4.974, 0.0], [-9.318, 0.0, 0.0], [0.727, 2.492, 39.79]], "species": ["Ir", "Ir", "Ir", "Ir", "Y", "Y", "Y", "Al", "Al", "Al", "N", "N", "N", "N", "N", "N", "Al", "Al", "Al", "Al", "Al", "Al", "N", "N", "N", "N", "N", "N", "Al", "Al", "Al", "Al", "N", "Al", "N", "Al", "N", "Al", "N", "Al", "N", "Al", "N", "Al", "N", "Al", "N", "Al", "N", "Al", "N", "Al", "N", "Al", "N", "Al", "N", "Al", "N", "Al", "N", "Al", "N", "Al", "N", "Al", "N", "Al", "N", "Al", "N", "Al", "N", "Al", "N", "Al", "N", "Al", "N", "Al", "N", "Al", "N", "Al", "N", "Al", "N", "Al", "N", "Al", "N", "Al", "Al", "Al", "N", "N", "N", "N", "N", "N", "Al", "Al", "Al", "Al", "Al", "Al", "N", "N", "N", "N", "N", "N", "Al", "Al", "Al", "Y", "Y", "Y", "Ir", "Ir", "Ir", "Y", "Y", "Y", "Y", "Ir", "Ir", "Ir", "Ir", "Y", "Y", "Y", "Y", "Ir", "Ir", "Ir", "Ir", "Y", "Y", "Y", "Y"], "cartesian_positions_angstrom": [[-1.525, 4.333, -14.972], [-6.201, 0.348, -13.969], [-3.578, 0.356, -13.783], [-8.818, 0.372, -13.772], [-7.787, 2.835, -13.158], [-4.643, 2.825, -13.157], [-1.557, 2.218, -13.088], [-6.212, 5.029, -11.349], [-3.152, 4.963, -11.323], [-9.27, 4.966, -11.318], [-6.212, 3.081, -11.25], [-9.312, 3.051, -11.206], [-3.112, 3.048, -11.207], [-1.553, 0.607, -10.413], [-4.68, 0.596, -10.326], [-7.742, 0.596, -10.323], [-1.553, 2.514, -10.256], [-7.758, 2.484, -10.262], [-4.665, 2.483, -10.262], [-1.553, 4.999, -8.574], [-4.669, 4.987, -8.539], [-7.754, 4.987, -8.537], [-1.553, 3.101, -8.494], [-7.759, 3.09, -8.492], [-4.665, 3.09, -8.492], [-3.102, 0.604, -7.644], [-0.005, 0.604, -7.644], [-6.211, 0.602, -7.616], [-9.315, 2.503, -7.613], [-3.109, 2.502, -7.613], [-6.212, 2.496, -7.603], [-6.212, 0.013, -5.828], [-6.212, 3.09, -5.817], [-3.104, 0.017, -5.841], [-3.106, 3.09, -5.824], [-0.002, 0.017, -5.841], [0.0, 3.09, -5.824], [-7.765, 2.501, -4.931], [-7.765, 0.602, -4.931], [-4.659, 2.501, -4.931], [-4.659, 0.602, -4.931], [-1.553, 2.501, -4.931], [-1.553, 0.602, -4.931], [-4.659, 0.014, -3.138], [-4.659, 3.089, -3.138], [-1.553, 0.014, -3.138], [-1.553, 3.089, -3.138], [-7.765, 0.014, -3.138], [-7.765, 3.089, -3.138], [-6.212, 2.501, -2.242], [-6.212, 0.602, -2.242], [-3.106, 2.501, -2.242], [-3.106, 0.602, -2.242], [0.0, 2.501, -2.242], [0.0, 0.602, -2.242], [-3.106, 0.014, -0.448], [-3.106, 3.089, -0.448], [0.0, 0.014, -0.448], [0.0, 3.089, -0.448], [-6.212, 0.014, -0.448], [-6.212, 3.089, -0.448], [-4.659, 2.501, 0.448], [-4.659, 0.602, 0.448], [-1.553, 2.501, 0.448], [-1.553, 0.602, 0.448], [-7.765, 2.501, 0.448], [-7.765, 0.602, 0.448], [-1.553, 0.014, 2.242], [-1.553, 3.089, 2.242], [-7.765, 0.014, 2.242], [-7.765, 3.089, 2.242], [-4.659, 0.014, 2.242], [-4.659, 3.089, 2.242], [-3.106, 2.501, 3.138], [-3.106, 0.602, 3.138], [0.0, 2.501, 3.138], [0.0, 0.602, 3.138], [-6.212, 2.501, 3.138], [-6.212, 0.602, 3.138], [0.0, 0.014, 4.931], [0.0, 3.089, 4.931], [-6.212, 0.014, 4.931], [-6.212, 3.089, 4.931], [-3.106, 0.014, 4.931], [-3.106, 3.089, 4.931], [-1.556, 2.501, 5.84], [-1.555, 0.601, 5.823], [-7.765, 2.499, 5.831], [-7.765, 0.602, 5.814], [-4.656, 2.501, 5.84], [-4.657, 0.601, 5.824], [-7.765, 4.977, 7.597], [-4.654, 4.983, 7.612], [-1.56, 4.983, 7.611], [-7.765, 3.081, 7.625], [-1.562, 3.085, 7.642], [-4.652, 3.085, 7.643], [-6.213, 0.596, 8.477], [-0.0, 0.596, 8.475], [-3.107, 0.605, 8.51], [-6.214, 2.49, 8.54], [-9.318, 2.49, 8.537], [-3.107, 2.505, 8.578], [-6.212, 4.953, 10.234], [-9.32, 4.952, 10.231], [-3.108, 4.995, 10.286], [-6.211, 3.067, 10.334], [-0.004, 3.067, 10.329], [-3.108, 3.086, 10.413], [-7.767, 0.574, 11.182], [-4.676, 0.55, 11.217], [-1.539, 0.549, 11.217], [-7.767, 2.514, 11.311], [-4.676, 2.471, 11.355], [-1.538, 2.472, 11.349], [-6.215, 0.329, 13.079], [-0.003, 0.341, 13.07], [-3.11, 4.609, 13.209], [-7.788, 2.977, 13.828], [-5.046, 2.704, 13.897], [-1.177, 2.71, 13.891], [-5.457, 4.233, 16.342], [-3.112, 1.896, 16.137], [-0.786, 4.24, 16.363], [-7.784, 1.787, 16.379], [-5.436, 1.762, 17.988], [-3.117, 4.319, 17.957], [-0.798, 1.771, 18.008], [-7.785, 4.254, 18.027], [-5.442, 4.258, 19.753], [-3.116, 1.79, 19.699], [-0.799, 4.255, 19.798], [-7.784, 1.777, 19.768], [-5.445, 1.762, 21.49], [-3.133, 4.266, 21.522], [-0.798, 1.716, 21.526], [-7.769, 4.267, 21.534], [-5.45, 4.193, 23.207], [-3.156, 1.783, 23.144], [-0.793, 4.242, 23.266], [-7.744, 1.785, 23.166]]}}], "notes_on_the_results": {"notes": ["the search could add or remove atoms at the chemical potentials given, as if from a reservoir, and the interface energy includes what that gained; had the two crystals been their only source, with pure elements left over, the same cells would give 1.95 J/m², or less if those elements reacted in turn"]}, "run_times": ["structure search with the learned potential PET-MAD (141 atoms): 550 s on 16 vCPUs (AMD EPYC).", "r²SCAN relaxation in our DFT code (141 atoms): 308 s on 16 vCPUs (AMD EPYC).", "r²SCAN single point in our DFT code (141 atoms): 471 s on 16 vCPUs (AMD EPYC)."]}